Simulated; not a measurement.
{"material": "amorphous In₇₈Ga₁₇Sn₅ oxide", "nominal_atomic_percent": {"Ga": 6.73, "In": 30.89, "O": 60.4, "Sn": 1.98}, "how_its_cells_were_made": "The learned potential PET-MAD-S 1.6 cooled 6 melts of about 101 atoms (starting temperature 2900 to 3700 K) at 64 to 250 K/ps, with its pressure corrected to DFT's, to 45% of their starting temperature, and then to 300 K in a few ps. VASP, in r²SCAN+rVV10 without spin, then relaxed each glass's atoms and volume at 0 K. Springs kept the hot anions from pairing. So fast a quench leaves more disorder than a real glass has, and the composition may really crystallise or unmix.", "cells": 6, "density": {"method": "The volume that VASP's r²SCAN+rVV10 gave after the learned potential's quench.", "known_error": "It was 4% from the measured density (root mean square) in 45 oxide glasses and dense films.", "g_per_cm3": 6.68}, "thermal_conductivity": {"method": "Calculated by the harmonic theory of Allen and Feldman, in r²SCAN+rVV10 without spin, by our plane-wave PAW DFT code. That relaxed each cell's atoms again at its volume, to 0.003 eV/Å, and found its force constants by perturbation theory, at 500 eV and Γ. They were interpolated to 4×4×4 wavevectors, with the long-ranged forces of the Born charges. A mode's diffusivity sums its couplings to the others by the heat flux, and we gave that sum's delta function a Gaussian's standard deviation of 0.99 to 1 meV, which is four spacings of the lower half of the modes. The modes have Bose–Einstein statistics, and the structure is frozen at every temperature. Anharmonicity, the long free paths of sound waves, any electrons' heat and a film's interfaces are left out.", "known_error": "It usually reads low, and it failed its check on films. For about 55 bulk oxide glasses at room temperature, it gave a median 0.8 of the measured value, and 0.65 to 1.1 for eight in ten. About a quarter of those were measured as diffusivities, which we multiplied by our own heat capacities. For 19 oxide and nitride films the median was 0.8 too, but that range was 0.5 to 1.6, and it predicted the changes between one laboratory's films no better than assuming none. In–Zn and In–Ga–Zn oxides read 0.45 to 0.75, and no oxide of Hf or Zr could be checked. Other temperatures are nearly unchecked, and the cold values can be much lower still, as Si₃N₄'s was at 100 K.", "numerical_tests": "In tests on three to fourteen oxide cells each, other k-points, a higher cutoff or HSE06 moved the value at 300 K by under 2%. Twice the atoms moved Al₂O₃'s by 2%, and SiO₂'s by −1 ± 8%. VASP's force constants, with our own sum, agreed within 3% in two cells.", "cautions": ["Some of these results are doubtful; see the notes after them."], "at_300_k_w_per_m_k": 0.803, "its_standard_error_over_the_cells": 0.004, "by_cell_at_300_k_w_per_m_k": {"1": 0.793, "2": 0.806, "3": 0.801, "4": 0.821, "5": 0.799, "6": 0.796}, "thermal_diffusivity_at_300_k_mm2_per_s": 0.32, "by_temperature_w_per_m_k": {"100 K": 0.449, "150 K": 0.591, "200 K": 0.689, "250 K": 0.757, "300 K": 0.803, "400 K": 0.858, "500 K": 0.888, "600 K": 0.905}, "notes_on_the_results": {"cautions": ["In cell 5, some interpolated modes away from Γ are imaginary, and are left out."]}}, "minimum_thermal_conductivity": {"method": "Cahill and Pohl's formula, for comparison, with the speeds of sound from Voigt's averages of VASP's r²SCAN+rVV10 elastic constants. For those a learned potential proposed how the ions follow a strain.", "known_error": "For about 75 oxides and nitrides, the value at 300 K was a median 1.0 times the measured one, and 0.7 to 1.6 for eight in ten. Such cells' Young's moduli average about a fifth under the measured ones, so the speeds are probably a tenth low.", "longitudinal_and_transverse_speeds_km_per_s": [5.0, 2.47], "at_300_k_w_per_m_k": 0.9, "at_high_temperature_w_per_m_k": 1.0}, "thermodynamics": {"method": "Our harmonic sums over the same r²SCAN+rVV10 modes of our DFT code, at constant volume.", "known_error": "They weren't checked against measurements. They leave out anharmonicity, expansion, the glass transition and the configurational entropy.", "heat_capacity_j_per_g_k": {"100 K": 0.168, "150 K": 0.245, "200 K": 0.303, "250 K": 0.346, "300 K": 0.376, "400 K": 0.414, "500 K": 0.434, "600 K": 0.447}, "vibrational_entropy_at_300_k_j_per_k_and_mole_of_atoms": 21.9, "zero_point_energy_mev_per_atom": 62.0}, "vibrations": {"method": "Our sums over the same harmonic r²SCAN+rVV10 modes and Allen–Feldman diffusivities of our DFT code, with the cells pooled. A participation ratio is 1 where all atoms share a mode's energy equally.", "known_error": "They weren't checked against measurements. In four cells of various glasses, VASP's wavenumbers agreed within about 5 cm⁻¹ (root mean square). So small a cell describes the lowest band poorly, and overstates a localised mode's participation ratio.", "columns": ["per cent of the modes", "their mean diffusivity in mm²/s", "per cent of the conductivity at 300 K", "their mean participation ratio at Γ", "per cent of the infrared intensity at Γ, by the Born charges of every cell"], "by_wavenumber_per_cm": {"0 to 50": [2.0, 0.842, 6.7, 0.21, 0.3], "50 to 100": [9.3, 0.477, 17.4, 0.28, 1.2], "100 to 150": [12.0, 0.412, 19.1, 0.32, 2.5], "150 to 200": [9.8, 0.376, 13.9, 0.35, 4.3], "200 to 250": [8.4, 0.266, 8.1, 0.36, 5.9], "250 to 300": [7.4, 0.206, 5.3, 0.34, 9.7], "300 to 350": [6.8, 0.224, 5.0, 0.3, 10.0], "350 to 400": [6.5, 0.261, 5.2, 0.28, 14.8], "400 to 450": [6.4, 0.282, 5.1, 0.27, 17.4], "450 to 500": [6.8, 0.272, 4.9, 0.28, 12.7], "500 to 550": [6.6, 0.256, 4.0, 0.26, 7.6], "550 to 600": [6.2, 0.207, 2.8, 0.23, 5.1], "600 to 650": [5.1, 0.164, 1.7, 0.17, 4.0], "650 to 700": [4.2, 0.099, 0.8, 0.11, 2.8], "700 to 750": [2.1, 0.054, 0.2, 0.06, 1.6], "750 to 800": [0.3, 0.014, 0.0, 0.02, 0.2]}}, "dielectric_response": {"method": "Perturbation theory in r²SCAN+rVV10 by our DFT code, on a shifted 2×2×2 mesh, with the ions' part from the harmonic modes at Γ. One soft mode can dominate that part in a cell, so these are medians over every cell.", "known_error": "These weren't themselves checked against measurements. In 356 oxide cells both constants were a median 2% above those of a method in VASP, whose static constant erred by about 25% against measured oxides. That one was 1.6 to 1.8 times too high for five of nine films with much La or Zr, and only 0.4 to 0.6 of the four highest measured constants, those of Nb₂O₅, SrTa₂O₆, LaLuO₃ and a bismuth borate.", "electronic_dielectric_constant": 4.38, "static_dielectric_constant": 16.0, "mean_born_charges_e": {"Ga": 3.0, "In": 3.26, "O": -2.14, "Sn": 4.01}}, "notes_on_the_results": {"remarks": ["2 of the 6 melts showed Bragg peaks at first, and ended amorphous only when cooled again, faster."]}, "run_times": ["r²SCAN+rVV10 relaxation, perturbation theory with a field and Allen–Feldman sums in our DFT code, 6 runs (101 atoms): 545 to 780 s each on 16 vCPUs (AMD EPYC)."]}